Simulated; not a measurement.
{"formula": "Sr2BiV3O11", "space_group": "P-1", "property": "elastic stiffness", "method": {"name": "r²SCAN, from the stresses under strains of about 1% with the atoms relaxed, at 0 K", "program": "dft", "known_error": "In our tests of r²SCAN on semiconductors and insulators without moments, the bulk modulus was typically 6% from the measured one (167 crystals), and the shear modulus 4%, mostly too high (57)."}, "notes": ["The constants are the independent ones, in Voigt's notation, with x along a and y in the plane of a and b.", "The first three moduli are a polycrystal's, as Hill's means of Reuss's and Voigt's bounds, and they give the sound speeds and the Debye temperature. The hydrostatic bulk modulus is a single crystal's, in the limit of zero pressure. The minimum conductivity is Cahill's estimate of what vibrations alone would carry in the same solid fully disordered, at high temperature, and isn't the crystal's.", "An elastically stable crystal can still have unstable vibrations.", "The values leave out spin–orbit coupling."], "values": {"bulk_modulus_GPa": 69.7, "shear_modulus_GPa": 30.3, "young_modulus_GPa": 79.4, "poisson_ratio": 0.31, "elastically_stable": true, "elastic_constants_GPa": {"C11": 140, "C12": 37.9, "C13": 47.3, "C22": 128, "C23": 44.4, "C33": 107, "C44": 25.8, "C55": 28.1, "C66": 23.1, "C14": 1.1, "C15": -3.8, "C16": -1.9, "C24": 8.5, "C25": 1.2, "C26": 5.1, "C34": 2.5, "C35": -3.0, "C36": 1.9, "C45": -1.4, "C46": -3.0, "C56": -0.7}, "density_g_per_cm3": 4.82, "hydrostatic_bulk_modulus_GPa": 69.0, "bulk_modulus_bounds_GPa": [69.0, 70.4], "shear_modulus_bounds_GPa": [28.9, 31.7], "universal_anisotropy_index": 0.5, "bulk_over_shear_modulus": 2.3, "young_moduli_along_x_y_z_GPa": [115, 102, 82.4], "linear_compressibilities_along_x_y_z_per_TPa": [3.92, 4.92, 5.67], "longitudinal_sound_speed_km_per_s": 4.78, "transverse_sound_speed_km_per_s": 2.51, "mean_sound_speed_km_per_s": 2.8, "debye_temperature_K": 343, "minimum_lattice_thermal_conductivity_W_per_m_K": 0.92}, "structure": {"cell": {"a": 6.984, "b": 7.009, "c": 10.225, "alpha": 98.87, "beta": 95.76, "gamma": 92.54}, "sites": [["Sr", "2i", 0.147, 0.2543, 0.4761], ["Sr", "2i", 0.1583, 0.6079, 0.8646], ["Bi", "2i", 0.3468, 0.076, 0.1406], ["V", "2i", 0.1392, 0.1114, 0.8351], ["V", "2i", 0.3423, 0.7634, 0.5391], ["V", "2i", 0.3683, 0.5769, 0.237], ["O", "2i", 0.0451, 0.0578, 0.2327], ["O", "2i", 0.084, 0.2584, 0.9726], ["O", "2i", 0.1634, 0.4655, 0.2633], ["O", "2i", 0.1861, 0.9139, 0.489], ["O", "2i", 0.2002, 0.2576, 0.7301], ["O", "2i", 0.1998, 0.6041, 0.5986], ["O", "2i", 0.3276, 0.7493, 0.1375], ["O", "2i", 0.3285, 0.9719, 0.8927], ["O", "2i", 0.4686, 0.1264, 0.3506], ["O", "2i", 0.4734, 0.6596, 0.4055], ["O", "2i", 0.4926, 0.4026, 0.1561]], "relaxed_in": "r²SCAN", "starting_structure": "a calculated one from the Materials Project"}, "ground_state": {"method": "r²SCAN", "program": "dft", "energy_above_hull_meV_per_atom": 0, "magnetic_order": "none"}, "notes_on_the_results": {"notes": ["The remaining notes are on the crystal's structure and ground state.", "Without spin–orbit coupling, a wide gap in r²SCAN of an oxide of Bi is typically within about 10% of the measured edge of absorption."]}, "run_times": {"this_property": ["r²SCAN relaxation in a fixed cell for the elastic constants, 13 runs (34 atoms, 40 k-points): from 24 s (3 steps) to 66 s (7 steps) on 16 vCPUs (AMD EPYC), summing to 12 min."]}}